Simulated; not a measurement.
{"formula": "C8H7BF3K", "space_group": "Pca2_1", "property": "band gap under pressure", "method": {"name": "r²SCAN+rVV10, from cells of slightly less and more volume with the shape and atoms relaxed, at 0 K", "program": "dft", "known_error": "In our tests of r²SCAN on nine mostly stiff crystals without moments, the gap's dE/d ln V was on average 1.0 eV from the measured one and its dE/dP 7 meV per GPa, though a soft crystal's error per GPa can be many times that."}, "notes": ["Its molecules, chains or layers are only weakly bound to one another, so the modulus, and any slope per GPa, is rough.", "The remaining notes are on the crystal's structure and ground state.", "The gap in r²SCAN+rVV10 is typically 20 to 30% too narrow, by our tests."], "caution": "Some of these results are doubtful; see the notes after them.", "structure": {"cell": {"a": 6.95, "b": 18.627, "c": 7.01}, "sites": [["K", "4a", 0.0643, 0.0756, -0.0245], ["B", "4a", 0.0318, 0.8967, -0.0155], ["C", "4a", 0.0025, 0.5557, 0.3133], ["C", "4a", 0.0167, 0.3052, 0.6608], ["C", "4a", 0.0334, 0.2345, 0.5715], ["C", "4a", 0.0766, 0.8241, 0.0951], ["C", "4a", 0.1206, 0.6775, 0.3003], ["C", "4a", 0.1298, 0.6086, 0.3754], ["C", "4a", 0.135, 0.4277, 0.6762], ["C", "4a", 0.1445, 0.3589, 0.6012], ["H", "4a", 0.01, 0.5019, 0.3722], ["H", "4a", 0.151, 0.2313, 0.4687], ["H", "4a", 0.1967, 0.8214, 0.1955], ["H", "4a", 0.221, 0.718, 0.3501], ["H", "4a", 0.236, 0.4682, 0.6285], ["H", "4a", 0.2367, 0.5964, 0.4835], ["H", "4a", 0.252, 0.3461, 0.4943], ["F", "4a", 0.061, 0.0507, 0.6054], ["F", "4a", 0.0986, 0.1143, 0.33], ["F", "4a", 0.1956, 0.9322, 0.9081]], "relaxed_in": "r²SCAN+rVV10", "starting_structure": "a measured one from the Crystallography Open Database"}, "values": {"gap_slope_with_pressure_meV_per_GPa": -88.1, "gap_slope_with_log_volume_eV": 0.92, "least_direct_gap_slope_with_log_volume_eV": 0.93, "hydrostatic_bulk_modulus_GPa": 10.4}, "ground_state": {"method": "r²SCAN+rVV10", "program": "dft", "energy_above_hull_meV_per_atom": 142, "band_gap_eV": 3.38, "magnetic_order": "none"}, "notes_on_the_results": {"notes": ["With 2% less and more volume (steps of 0.02 in ln V), and the shape and atoms relaxed, the pressure changes by +0.22 and −0.20 GPa, which is a bulk modulus of 10.4 GPa. Each 1% of volume changes a by 0.25%, b by 0.32% and c by 0.43%.", "The r²SCAN+rVV10 gap changes by −17 meV when squeezed and by +20 meV when stretched, so dE/d ln V is 0.92 eV and dE/dP is −88.1 meV per GPa.", "The gap stays direct, so the least direct gap has nearly the same slope.", "A slope of under 1 eV in the volume is within the method's error, so even its sign is unsure."]}, "run_times": {"this_property": ["r²SCAN+rVV10 relaxation in a fixed cell, 8 runs (80 atoms, 50 k-points): from 36 s (3 steps) to 3.0 min (7 steps) on 16 vCPUs, summing to 14 min.", "r²SCAN+rVV10 single point with band energies, 3 runs (80 atoms, 12 k-points): from 22 s (bands at 33 k-points) to 27 s (bands at 31 k-points) on 16 vCPUs (AMD EPYC), summing to 73 s.", "Together these used 4.0 vCPU-hours."]}}